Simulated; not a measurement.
{"formula": "C22H38O6", "space_group": "P1", "property": "spontaneous polarisation and its reversal", "method": {"name": "r²SCAN+rVV10, with a search for a non-polar structure from which the Berry phase could be followed, at 0 K", "program": "The DFT code, with our own scripts for that search", "known_error": "The search can miss a real ferroelectric, as in our tests it did NaNO₂, which reverses by turning its groups."}, "notes": ["The remaining notes are on the crystal's structure and ground state.", "In a crystal of molecules, the gap in r²SCAN+rVV10 was typically 35 to 45% narrower than by G₀W₀ in our tests."], "values": {"spontaneous_polarisation_μC_per_cm2": null, "switching_barrier_upper_bound_meV_per_atom": null, "polar_well_depth_upper_bound_meV_per_atom": null, "ideal_switching_field_upper_bound_MV_per_cm": null}, "structure": {"cell": {"a": 4.582, "b": 5.483, "c": 20.772, "alpha": 88.06, "beta": 84.67, "gamma": 78.47}, "sites": [["C", "1a", 0, 0, 0], ["C", "1a", 0.0306, 0.8173, 0.5818], ["C", "1a", 0.0433, 0.5685, 0.0726], ["C", "1a", 0.132, 0.9431, 0.6368], ["C", "1a", 0.1544, 0.4629, 0.5029], ["C", "1a", 0.1702, 0.7643, 0.9674], ["C", "1a", 0.2094, 0.5554, 0.0163], ["C", "1a", 0.2725, 0.6091, 0.5522], ["C", "1a", 0.2742, 0.1218, 0.4189], ["C", "1a", 0.3928, 0.2613, 0.4697], ["C", "1a", 0.3927, 0.7819, 0.3345], ["C", "1a", 0.5122, 0.9218, 0.3851], ["C", "1a", 0.5104, 0.4348, 0.2519], ["C", "1a", 0.5548, 0.5023, 0.7832], ["C", "1a", 0.5964, 0.2997, 0.8338], ["C", "1a", 0.6306, 0.5808, 0.301], ["C", "1a", 0.6424, 0.1012, 0.1676], ["C", "1a", 0.7256, 0.484, 0.7275], ["C", "1a", 0.7515, 0.2283, 0.2213], ["C", "1a", 0.7766, 0.0642, 0.8037], ["C", "1a", 0.7984, 0.787, 0.09], ["C", "1a", 0.9733, 0.2652, 0.7124], ["H", "1a", 0.0525, 0.7144, 0.9277], ["H", "1a", 0.052, 0.5923, 0.466], ["H", "1a", 0.0754, 0.4183, 0.1082], ["H", "1a", 0.0918, 0.0368, 0.4414], ["H", "1a", 0.1841, 0.3259, 0.6971], ["H", "1a", 0.1421, 0.0615, 0.0331], ["H", "1a", 0.1945, 0.808, 0.6758], ["H", "1a", 0.1742, 0.2557, 0.3827], ["H", "1a", 0.2106, 0.6974, 0.3575], ["H", "1a", 0.3289, 0.0239, 0.621], ["H", "1a", 0.2922, 0.9145, 0.2981], ["H", "1a", 0.3657, 0.4816, 0.5904], ["H", "1a", 0.3264, 0.3545, 0.2755], ["H", "1a", 0.3817, 0.3926, 0.0038], ["H", "1a", 0.3773, 0.2627, 0.8528], ["H", "1a", 0.3827, 0.6674, 0.7935], ["H", "1a", 0.4591, 0.6877, 0.5292], ["H", "1a", 0.4133, 0.5627, 0.2141], ["H", "1a", 0.4911, 0.1286, 0.5063], ["H", "1a", 0.4515, 0.0159, 0.1852], ["H", "1a", 0.5528, 0.8595, 0.9734], ["H", "1a", 0.5764, 0.345, 0.4471], ["H", "1a", 0.6123, 0.7882, 0.4213], ["H", "1a", 0.5697, 0.2361, 0.1292], ["H", "1a", 0.6459, 0.5314, 0.9008], ["H", "1a", 0.5854, 0.7287, 0.1045], ["H", "1a", 0.6361, 0.9875, 0.7733], ["H", "1a", 0.6947, 1.0066, 0.3625], ["H", "1a", 0.6954, 0.6309, 0.691], ["H", "1a", 0.7341, 0.4513, 0.3377], ["H", "1a", 0.8103, 0.6649, 0.2767], ["H", "1a", 0.8308, 0.0899, 0.2583], ["H", "1a", 0.8534, 0.9261, 0.8406], ["H", "1a", 0.8338, 0.7413, 0.5993], ["H", "1a", 0.9448, 0.3062, 0.2022], ["H", "1a", 0.9283, 0.1468, 0.9649], ["H", "1a", 0.958, 0.9567, 0.5445], ["H", "1a", 0.9741, 0.3791, 0.527], ["O", "1a", 0.0396, 0.1095, 0.7664], ["O", "1a", 0.4493, 0.8088, 0.9383], ["O", "1a", 0.7509, 0.368, 0.8854], ["O", "1a", 0.734, 0.9511, 0.0362], ["O", "1a", 0.8924, 0.1357, 0.6608], ["O", "1a", 0.882, 0.9117, 0.1412]], "relaxed_in": "r²SCAN+rVV10", "starting_structure": "a measured one from the Crystallography Open Database"}, "ground_state": {"method": "r²SCAN+rVV10", "program": "dft", "energy_above_hull_meV_per_atom": 156, "magnetic_order": "none"}, "notes_on_the_results": {"notes": ["No polarisation is given. It would be the change from a non-polar structure that lies halfway between the crystal and a copy with its whole polarisation reversed. No such structure was found in the crystal's own cell that the atoms could reach by moving directly, without colliding. A non-polar structure that leads to no such copy may still lie nearby. Each atom is taken straight to a nearby place of its kind in the reversed copy, so routes on which a group turns far, and most on which layers slide, aren't tried."]}}